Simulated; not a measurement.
{"formula": "C4H7AsO2S2", "space_group": "Fdd2", "property": "effective masses", "method": {"name": "r²SCAN+rVV10 without spin–orbit coupling or phonons, as the bare bands' conductivity masses, averaged over each edge's carriers at 300 K", "program": "The DFT code and BoltzTraP2 26.3.1"}, "notes": ["A carrier's mass is the harmonic mean over directions.", "The distance to the next band is the least at one k-point, among the states within 0.1 eV of the edge.", "Coordinates of k are in the reciprocal axes of the conventional cell.", "The remaining notes are on the crystal's structure and ground state.", "In a crystal of molecules, the gap in r²SCAN+rVV10 was typically 35 to 45% narrower than by G₀W₀ in our tests."], "caution": "Some of these results are doubtful; see the notes after them.", "structure": {"cell": {"a": 12.584, "b": 32.722, "c": 6.479}, "sites": [["C", "16b", 0.0008, 0.0594, 0], ["C", "16b", 0.0178, 0.2769, 0.3333], ["C", "16b", 0.081, 0.0794, 0.1445], ["C", "16b", 0.085, 0.3007, 0.4872], ["H", "16b", 0.0232, 0.1578, 0.0528], ["H", "16b", 0.0212, 0.471, 0.5547], ["H", "16b", 0.038, 0.2427, 0.9159], ["H", "16b", 0.0373, 0.0923, 0.2756], ["H", "16b", 0.0709, 0.4221, 0.4911], ["H", "16b", 0.0676, 0.2573, 0.237], ["H", "16b", 0.1284, 0.2781, 0.5797], ["As", "16b", 0.0642, 0.3509, 0.0401], ["O", "16b", 0.0205, 0.3226, 0.6286], ["O", "16b", 0.1219, 0.3635, 0.2913], ["S", "16b", 0.054, 0.0548, 0.7384], ["S", "16b", 0.0641, 0.191, 0.6676]], "relaxed_in": "r²SCAN+rVV10", "starting_structure": "a measured one from the Crystallography Open Database"}, "values": {"electron_mass_mₑ": 2.3, "electron_masses_by_direction_mₑ": {"along a": 1.2, "along b": 3.8, "along c": 4.1}, "electron_density_of_states_mass_mₑ": 5.0, "effective_density_of_conduction_states_at_300_K_per_cm3": 2.8e+20, "conduction_bottom_at": "near k = (0, 0, 0.31)", "distance_to_the_next_conduction_band_eV": 0.0, "hole_mass_mₑ": 3.2, "hole_masses_by_direction_mₑ": {"along a": 1.4, "along c": 5.3, "along b": 26}, "hole_density_of_states_mass_mₑ": 7.6, "effective_density_of_valence_states_at_300_K_per_cm3": 5.3e+20, "valence_top_at": "Γ", "distance_to_the_next_valence_band_eV": 0.0}, "ground_state": {"method": "r²SCAN+rVV10", "program": "dft", "energy_above_hull_meV_per_atom": 159, "magnetic_order": "none"}, "notes_on_the_results": {"notes": ["Two bands meet at the valence top, to within 5 meV."], "on_the_method": {"known_error": "We have no test on crystals of molecules or on bands as narrow as its holes', whose masses depend strongly on the functional, and whose real carriers often hop as small polarons."}}, "run_times": {"this_property": ["r²SCAN+rVV10 single point with band energies, 7 runs (64 atoms, 15 k-points): from 20 s (bands at 1 k-point) to 3.0 min (bands at 320 k-points) on 16 vCPUs, summing to 12 min.", "BoltzTraP2, band interpolation and Boltzmann transport (64 atoms, 10 bands, 629 irreducible k-points): 10 s on 4 vCPUs (AMD EPYC).", "Together these used 3.3 vCPU-hours."]}}